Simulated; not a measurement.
{"material": "amorphous SiO₂/largely crystalline HfO₂ with an oxide layer of 75% Ra and 25% Dy", "family": "dipole layers between amorphous silica and largely crystalline hafnia", "design": {"dopant": "Ra", "codopant": "Dy", "share": 25}, "added_cations_1e14_per_cm2": {"Dy": 1.81, "Ra": 5.44}, "method": "Learned potentials made this structure. NEP89 quenched the two films, and PET-MAD relaxed them, and then, with every mass set to 25 u, melted the middle of the stack at 5000 K, held it at 3200 K for 4.5 ps, cooled it to 1400 K in 9 ps and then to 100 K, and relaxed it. r²SCAN in our DFT code at 500 eV (PAW, Γ point, dipole correction) then relaxed it for up to 12 steps, towards 0.12 eV/Å. Atoms tagged 0 stayed where the potentials put them, and those tagged 2 moved as one body. The undoped stacks' and crystalline oxides' values were calculated beforehand in our DFT code, with the same PAW files. A threshold shift is the vacuum step of a blank, which is the same stack with a layer of HfO₂, less this stack's. The learned potential is poor for open 4f shells, so it melted Y in place of Dy, and only the DFT relaxation tells the two apart. There Dy is trivalent, with its 4f electrons held in the core, so their levels are left out of the gap.", "check_against_measurements": "This method missed its check: for six elements, differences between mean shifts were 0.32 V off, where 0.25 was allowed and predicting no change gives 0.44. That supports a large change's direction, and not its size. The other quantities are unchecked. Measured with Dy alone, in other stacks: about −0.25 V from a 1 nm cap, of which an unknown share reached the interface (Van Elshocht et al., Journal of Vacuum Science and Technology B 27, 209, 2009). No measured shift was compared for Ra.", "limits": "There is no silicon channel, gate metal or fixed charge, and the layer was put at the interface by hand. The potentials have no explicit long-range electrostatics. PET-MAD's energies favour large dipoles more than r²SCAN's do, so it probably exaggerates differences between layers. The slab's free faces can set its gap. The melt's height is fixed by an assumed volume for each oxide, which the added thickness mostly repeats.", "note": "This is one small glass. Its step scatters from glass to glass by 0.6 to 1.2 V, depending on the layer, so only the mean of many is a prediction. A state's shares are as our DFT code divides it among the atoms, and another division would give other shares.", "caution": "Some of these results are doubtful; see the notes after them.", "zero_of_the_shifts": "The blank only adds HfO₂ to HfO₂, which should shift nothing, yet its vacuum step lies 0.26 ± 0.05 V from that of the stack with no layer, for an unknown cause. So the zero of these shifts is unsure by about that much, and those from the blank were mostly more negative than the measured ones.", "threshold_shift_of_all_cells_V": {"mean": -1.025, "standard_error": 0.08, "cells": 124, "mean_from_the_stack_with_no_layer": -0.768}, "r2SCAN": {"vacuum_step_hafnia_less_silica_eV": -0.269, "slab_gap_eV": 3.857, "highest_filled_state_shares": {"O": 0.94, "Si": 0.0, "Hf": 0.05, "Dy": 0.0, "Ra": 0.01}, "lowest_empty_state_shares": {"O": 0.63, "Si": 0.08, "Hf": 0.04, "Dy": 0.05, "Ra": 0.2}, "threshold_shift_V": -0.833, "largest_force_left_eV_per_angstrom": 0.101, "dopants": {"Dy": {"effective_coordination_number": 4.54, "oxygen_bond_angstrom": 2.198, "share_of_its_oxygens_on_Si": 0.7, "share_of_its_oxygens_on_Hf": 0.3}, "Ra": {"effective_coordination_number": 5.87, "oxygen_bond_angstrom": 2.816, "share_of_its_oxygens_on_Si": 0.29, "share_of_its_oxygens_on_Hf": 0.81}}, "Si_O_Si_bridges": 43, "oxygens_on_one_Si": 10, "O_O_bonds": 0}, "structure_from_the_learned_potentials": {"cell_angstrom": [10.5, 10.5, 30.0], "elements": "O Si O Si O O Si Si O Si O Si O O O O Si O O O O Si Si O O O Si O O O O O Si O O O O Si O O O O Si O O Si Si Si O O O Si O O Si O O O O O O Si Si O O O O O Si Si Si Si O O O O O Hf O Hf O Hf O O O O Hf O O O Hf O O O Hf Hf O O O O O Hf O O O Hf O O O O O Hf Hf Hf Hf Hf Hf O O Hf O O O O Hf Hf O Hf O O Hf O Hf O O O O Hf Hf Hf O O O O O Dy Ra O Ra O Ra O O Dy O Ra O Ra O Ra O", "tags": "11000111100000111010100001100110101010001001010000001100100111111111110012121112111122121221121111122122122212211212212221221212222211112212121111111111111111111", "positions_angstrom": [[0.189, 0.832, 12.387], [7.444, 3.789, 10.728], [5.775, 4.204, 5.607], [0.482, 7.724, 6.25], [7.397, 4.171, 7.617], [2.927, 3.697, 10.005], [5.604, 10.43, 10.87], [6.113, 9.044, 13.544], [5.684, 0.047, 14.164], [7.151, 4.893, 6.17], [1.87, 5.605, 8.486], [2.647, 4.184, 8.496], [4.549, 8.046, 6.508], [10.038, 4.964, 7.482], [7.016, 2.631, 9.714], [6.318, 3.898, 11.896], [6.382, 6.462, 9.84], [0.224, 9.252, 5.706], [7.446, 7.738, 9.963], [6.677, 8.81, 7.621], [5.692, 1.236, 11.842], [1.114, 0.074, 6.159], [10.056, 5.0, 5.851], [2.691, 8.866, 8.412], [0.391, 0.531, 7.527], [3.193, 3.186, 12.534], [3.955, 3.769, 13.845], [0.072, 7.45, 7.826], [1.223, 1.496, 5.378], [10.202, 5.759, 9.996], [0.859, 3.866, 11.591], [8.544, 4.627, 5.346], [2.874, 9.485, 9.893], [0.797, 4.043, 5.37], [4.975, 2.522, 14.151], [3.434, 2.932, 5.662], [6.835, 10.251, 9.845], [5.918, 7.465, 7.139], [4.088, 4.281, 7.761], [10.306, 6.548, 5.368], [7.679, 8.816, 13.709], [8.363, 1.619, 7.712], [0.286, 5.98, 8.506], [2.733, 5.658, 11.872], [2.669, 10.062, 6.212], [6.056, 1.495, 13.416], [9.507, 0.617, 8.334], [7.537, 9.067, 8.967], [5.611, 6.534, 8.432], [2.092, 7.518, 6.198], [8.942, 9.605, 8.439], [4.738, 3.371, 6.564], [8.922, 3.743, 11.331], [9.838, 1.048, 9.864], [7.131, 2.637, 8.102], [1.788, 3.089, 7.624], [3.107, 8.342, 10.988], [5.706, 2.26, 7.335], [6.842, 6.506, 6.202], [4.809, 5.164, 13.521], [4.211, 10.445, 10.045], [10.116, 4.879, 11.398], [6.047, 5.392, 12.471], [7.377, 5.23, 9.981], [5.458, 6.356, 11.213], [5.666, 9.184, 11.93], [5.085, 7.893, 13.997], [1.624, 10.384, 10.402], [0.062, 0.078, 10.962], [2.43, 4.155, 11.464], [1.808, 2.898, 5.986], [3.081, 8.616, 6.846], [1.325, 1.799, 14.921], [2.056, 9.033, 24.65], [9.001, 5.2, 21.102], [5.556, 9.031, 24.646], [2.136, 9.982, 16.811], [0.77, 7.954, 20.908], [0.821, 5.646, 16.613], [3.806, 2.634, 24.212], [2.346, 8.055, 13.798], [3.759, 2.384, 20.621], [6.947, 0.38, 18.74], [4.401, 9.384, 17.852], [3.809, 4.103, 22.821], [7.308, 4.102, 22.83], [5.671, 4.54, 18.851], [2.064, 6.59, 24.594], [1.386, 8.061, 18.985], [0.305, 4.106, 22.833], [7.305, 2.629, 24.216], [9.466, 7.691, 20.284], [4.524, 6.219, 18.464], [9.055, 6.589, 24.601], [3.861, 6.435, 20.341], [0.21, 1.242, 20.497], [7.48, 5.455, 18.771], [9.176, 2.397, 19.894], [3.746, 4.2, 19.809], [2.059, 3.782, 24.642], [7.31, 1.377, 22.63], [5.522, 9.47, 19.496], [3.814, 6.632, 22.636], [0.298, 1.38, 22.635], [9.955, 5.965, 12.539], [5.558, 5.221, 23.118], [0.303, 9.352, 22.836], [7.309, 6.63, 22.639], [1.163, 2.872, 17.359], [3.804, 9.351, 22.829], [9.054, 3.781, 24.65], [3.56, 7.308, 12.575], [1.064, 3.958, 15.718], [3.807, 7.883, 24.222], [2.526, 9.734, 18.89], [0.306, 7.885, 24.229], [9.056, 5.222, 23.126], [1.928, 6.159, 20.899], [5.557, 1.338, 24.582], [7.306, 7.882, 24.226], [3.805, 1.377, 22.63], [5.702, 0.225, 21.053], [7.308, 9.349, 22.831], [5.557, 6.587, 24.595], [0.846, 0.974, 16.73], [0.304, 2.634, 24.22], [1.636, 9.989, 20.915], [5.557, 10.465, 23.113], [0.308, 6.632, 22.644], [9.054, 9.033, 24.654], [2.054, 10.469, 23.119], [5.553, 3.78, 24.642], [7.675, 6.508, 20.5], [9.034, 0.099, 21.022], [5.695, 5.677, 20.924], [5.831, 3.797, 17.058], [2.054, 1.342, 24.586], [9.054, 10.469, 23.119], [7.418, 1.452, 20.432], [2.059, 5.222, 23.12], [3.65, 0.979, 19.247], [9.052, 1.339, 24.593], [1.768, 2.518, 20.663], [6.895, 8.133, 19.529], [9.842, 9.168, 11.188], [8.736, 7.666, 12.168], [8.925, 9.114, 17.982], [5.921, 2.808, 20.054], [2.551, 0.175, 13.313], [0.61, 0.374, 18.711], [0.288, 4.637, 19.239], [3.003, 4.189, 15.038], [9.756, 3.651, 14.971], [9.608, 1.655, 14.105], [3.839, 8.446, 20.183], [7.688, 5.09, 15.685], [7.502, 1.97, 13.778], [3.004, 7.244, 16.367], [7.293, 6.082, 13.116], [5.028, 1.361, 16.862], [9.614, 0.474, 15.99]]}, "structure_after_r2SCAN": {"cell_angstrom": [10.5, 10.5, 30.0], "elements": "O Si O Si O O Si Si O Si O Si O O O O Si O O O O Si Si O O O Si O O O O O Si O O O O Si O O O O Si O O Si Si Si O O O Si O O Si O O O O O O Si Si O O O O O Si Si Si Si O O O O O Hf O Hf O Hf O O O O Hf O O O Hf O O O Hf Hf O O O O O Hf O O O Hf O O O O O Hf Hf Hf Hf Hf Hf O O Hf O O O O Hf Hf O Hf O O Hf O Hf O O O O Hf Hf Hf O O O O O Dy Ra O Ra O Ra O O Dy O Ra O Ra O Ra O", "tags": "11000111100000111010100001100110101010001001010000001100100111111111110012121112111122121221121111122122122212211212212221221212222211112212121111111111111111111", "positions_angstrom": [[0.17, 0.766, 12.402], [7.439, 3.805, 10.724], [5.775, 4.204, 5.607], [0.482, 7.724, 6.25], [7.397, 4.171, 7.617], [2.93, 3.686, 9.994], [5.594, 10.435, 10.846], [6.07, 9.045, 13.507], [5.593, 0.036, 14.109], [7.151, 4.893, 6.17], [1.87, 5.605, 8.486], [2.647, 4.184, 8.496], [4.549, 8.046, 6.508], [10.038, 4.964, 7.482], [7.024, 2.639, 9.707], [6.31, 3.907, 11.879], [6.381, 6.463, 9.844], [0.224, 9.252, 5.706], [7.446, 7.739, 9.948], [6.677, 8.81, 7.621], [5.63, 1.248, 11.812], [1.114, 0.074, 6.159], [10.056, 5.0, 5.851], [2.691, 8.866, 8.412], [0.391, 0.531, 7.527], [3.162, 3.191, 12.549], [3.956, 3.785, 13.843], [0.072, 7.45, 7.826], [1.223, 1.496, 5.378], [10.193, 5.758, 9.981], [0.833, 3.84, 11.538], [8.544, 4.627, 5.346], [2.865, 9.469, 9.913], [0.797, 4.043, 5.37], [4.955, 2.52, 14.143], [3.434, 2.932, 5.662], [6.82, 10.272, 9.803], [5.918, 7.465, 7.139], [4.088, 4.281, 7.761], [10.306, 6.548, 5.368], [7.635, 8.824, 13.708], [8.363, 1.619, 7.712], [0.286, 5.98, 8.506], [2.663, 5.648, 11.829], [2.669, 10.062, 6.212], [6.02, 1.487, 13.39], [9.507, 0.617, 8.334], [7.537, 9.067, 8.967], [5.611, 6.534, 8.432], [2.092, 7.518, 6.198], [8.942, 9.605, 8.439], [4.738, 3.371, 6.564], [8.911, 3.765, 11.323], [9.852, 1.051, 9.854], [7.131, 2.637, 8.102], [1.788, 3.089, 7.624], [3.12, 8.337, 11.007], [5.706, 2.26, 7.335], [6.842, 6.506, 6.202], [4.784, 5.178, 13.468], [4.202, 10.428, 10.017], [10.113, 4.887, 11.398], [6.044, 5.403, 12.46], [7.375, 5.23, 9.951], [5.446, 6.345, 11.188], [5.715, 9.179, 11.877], [5.021, 7.915, 13.952], [1.605, 10.351, 10.405], [0.048, 0.059, 10.967], [2.405, 4.133, 11.456], [1.808, 2.898, 5.986], [3.081, 8.616, 6.846], [1.359, 1.881, 14.859], [2.325, 9.08, 24.616], [9.256, 5.227, 21.085], [5.825, 9.078, 24.612], [2.447, 10.187, 16.709], [1.058, 7.997, 20.847], [0.712, 5.675, 16.537], [4.076, 2.68, 24.178], [2.276, 8.009, 13.784], [4.005, 2.431, 20.579], [7.204, 0.382, 18.72], [4.645, 9.396, 17.823], [4.078, 4.15, 22.787], [7.578, 4.149, 22.796], [5.925, 4.573, 18.804], [2.334, 6.637, 24.561], [1.654, 8.132, 18.9], [0.575, 4.153, 22.8], [7.575, 2.676, 24.183], [9.766, 7.672, 20.246], [4.75, 6.245, 18.42], [9.325, 6.636, 24.568], [4.133, 6.48, 20.301], [0.456, 1.273, 20.448], [7.74, 5.486, 18.734], [9.415, 2.408, 19.863], [3.998, 4.246, 19.804], [2.329, 3.829, 24.608], [7.58, 1.424, 22.597], [5.79, 9.47, 19.466], [4.084, 6.678, 22.602], [0.568, 1.427, 22.602], [9.968, 5.986, 12.525], [5.828, 5.267, 23.084], [0.573, 9.398, 22.802], [7.578, 6.676, 22.606], [1.135, 2.952, 17.301], [4.074, 9.398, 22.796], [9.324, 3.827, 24.616], [3.497, 7.265, 12.598], [1.068, 4.006, 15.647], [4.077, 7.929, 24.189], [2.8, 9.825, 18.801], [0.575, 7.932, 24.196], [9.326, 5.268, 23.092], [2.202, 6.227, 20.858], [5.827, 1.384, 24.548], [7.576, 7.928, 24.192], [4.074, 1.423, 22.596], [5.966, 0.232, 21.027], [7.578, 9.396, 22.798], [5.827, 6.634, 24.562], [1.006, 1.046, 16.683], [0.574, 2.68, 24.186], [1.896, 10.034, 20.865], [5.826, 10.512, 23.079], [0.578, 6.679, 22.61], [9.324, 9.079, 24.62], [2.324, 10.515, 23.085], [5.823, 3.826, 24.609], [7.935, 6.525, 20.463], [9.303, 0.11, 20.985], [5.965, 5.72, 20.897], [6.094, 3.846, 17.024], [2.324, 1.388, 24.553], [9.324, 10.516, 23.086], [7.664, 1.465, 20.377], [2.329, 5.269, 23.086], [3.904, 1.05, 19.189], [9.322, 1.385, 24.559], [2.018, 2.546, 20.631], [7.172, 8.149, 19.486], [9.785, 9.159, 11.102], [8.723, 7.687, 12.189], [9.239, 9.138, 18.067], [6.177, 2.829, 19.994], [2.608, 0.21, 13.344], [0.857, 0.411, 18.659], [0.54, 4.691, 19.26], [3.026, 4.28, 15.025], [9.779, 3.662, 14.872], [9.63, 1.648, 14.128], [4.1, 8.487, 20.166], [7.987, 5.237, 15.78], [7.494, 1.866, 13.739], [3.116, 7.267, 16.389], [7.291, 6.105, 13.079], [5.382, 1.336, 16.844], [9.781, 0.456, 15.979]]}, "notes_on_the_results": {"known_limit": "Where our DFT code holds a lanthanide's 4f shell in the core, it uses pslibrary's PAW files with an added f projector. That projector was set by agreement with VASP, so a repeat in VASP isn't wholly independent. "}, "run_times": ["melt and quench of 2 cells with the learned potential PET-MAD, 64 runs (161 atoms): 2,037 to 5,938 s each on 4 vCPUs (AMD EPYC, Intel Xeon).", "r²SCAN relaxation in our DFT code, 127 runs (161 atoms): 320 to 2,757 s each on 16 vCPUs (AMD EPYC, Intel Xeon).", "HSE06 single point in our DFT code, 4 runs (161 atoms): 553 to 1,303 s each on 16 vCPUs (AMD EPYC, Intel Xeon)."]}